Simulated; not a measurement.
{"formula": "Pd3PtAg", "space_group": "C2/m", "property": "magnetic ground state among collinear orders", "method": {"name": "r²SCAN", "program": "dft", "known_error": "On metals with no moment on V to Ni or in an f shell in our tests, it told rightly whether a magnet has a net moment or is an antiferromagnet in 4 of 7, gave moments to 7 of 18 that have no magnetic order, and made weak magnets' moments several times too large. Its competing phases and elements may have used any of our builds. Put on one zero, their energies agreed within 0.13 meV per atom in nine of ten, but about one magnetic run in fifty ended in another state."}, "notes": ["The moments are spins alone, and a site's is that within a sphere whose radius is about 0.4 of its atom's shortest bond.", "A label such as Pd1 counts that element's sites, in the structure's order.", "The values with spin–orbit coupling rest on a further run, with no atom moved and the spins started along c. All the others leave it out.", "The magnetic orders were compared without spin–orbit coupling, which is strong on Pt, and can change which is lowest."], "caution": "Some of these results are doubtful; see the notes after them.", "values": {"magnetic_order": "ferromagnetic", "kind_of_order_is_decided_in_this_method": true, "net_moment_μB_per_formula_unit": 1.17, "magnetisation_T": 0.18, "site_moments_μB": {"Pd1": 0.26, "Pd2": 0.33, "Pd3": 0.25, "Pt": 0.37}, "spin_polarisation_at_fermi_level_percent": -55, "with_spin_orbit": {"sizes_of_spin_moments_μB": {"Pd": 0.22, "Pt": 0.27}, "net_spin_moment_μB_per_formula_unit": 0.89}, "without_it_on_the_same_k_points": {"sizes_of_spin_moments_μB": {"Pd": 0.29, "Pt": 0.39}, "net_spin_moment_μB_per_formula_unit": 1.22}, "list_of_orders": [{"order": "parallel spins", "energy_meV_per_magnetic_atom": 0}, {"order": "spins opposed in none of the Pd2–Pd2 pairs at 2.79 Å and all of the Pd1–Pd1 pairs at 2.93 Å (0.2 μB on only 2/3 of the Pd)", "energy_meV_per_magnetic_atom": 4.4}, {"order": "spins opposed in all of the Pd2–Pd2 pairs at 2.79 Å and none of the Pd1–Pd1 pairs at 2.93 Å (0.2 μB on only 1/3 of the Pd and 0.2 μB on Pt)", "energy_meV_per_magnetic_atom": 6.5}]}, "structure": {"cell": {"a": 17.07, "b": 2.766, "c": 6.744, "beta": 103.58}, "sites": [["Pd", "4i", 0.0152, 0, 0.2231], ["Pd", "4i", 0.1831, 0, 0.3884], ["Pd", "4i", 0.2166, 0, 0.8149], ["Pt", "4i", 0.4154, 0, 0.4195], ["Ag", "4i", 0.3836, 0, 0.9794]], "relaxed_in": "r²SCAN", "starting_structure": "a calculated one from the Alexandria database"}, "ground_state": {"method": "r²SCAN", "program": "dft", "energy_above_hull_meV_per_atom": 52}, "notes_on_the_results": {"notes": ["By their coarse meshes of k-points, the list's energies can be several meV off.", "The polarisation is averaged over about 0.1 eV, and is negative since it favours the minority spin.", "DFT often gives a metal weak moments that the real one lacks, so this one's may not be real.", "This is the lowest state found from 40 collinear starts. The list's distances and energies, per Pd or Pt atom, are from rougher runs with fewer k-points, on the structure relaxed from parallel spins. With the two compared states relaxed and with the full k-points, the best other state (spins opposed in none of the Pd2–Pd2 pairs at 2.79 Å, all of Pd3–Pd3 at 2.85 Å and all of Pd1–Pd1 at 2.93 Å) lies 4.5 meV per Pd or Pt atom higher. The list leaves out the state without moments, which lies at +7.6."]}}